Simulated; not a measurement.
{"formula": "Hf2NbMn8Al", "space_group": "P3m1", "property": "magnetic ground state among collinear orders", "method": {"name": "r²SCAN", "program": "dft", "known_error": "On metals of V to Ni other than oxides and halides in our tests, it told rightly whether a magnet has a net moment or is an antiferromagnet in 82 of 96, made strong magnets' net moments 14% too large on average, and gave moments to 13 of 22 that have no magnetic order. Its competing phases and elements may have used any of our builds. Put on one zero, their energies agreed within 0.13 meV per atom in nine of ten, but about one magnetic run in fifty ended in another state."}, "notes": ["The moments are spins alone, and a site's is that within a sphere whose radius is about 0.4 of its atom's shortest bond.", "A label such as Hf1 counts that element's sites, in the structure's order.", "The values with spin–orbit coupling rest on a further run, with no atom moved and the spins started along c. All the others leave it out.", "Plain r²SCAN's moments in the antiferromagnetic metals that we tested were about right where the measured ones are large, but 1 to 2 μB too high where those are about 2 μB or less. Plain r²SCAN also gives moments, small or large, to many metals that have no magnetic order.", "r²SCAN's large moments on Mn made several metals' volumes over 5% too large in our tests."], "caution": "Some of these results are doubtful; see the notes after them.", "values": {"magnetic_order": "antiferromagnetic", "kind_of_order_is_decided_in_this_method": true, "net_moment_μB_per_formula_unit": 0.0, "site_moments_μB": {"Hf1": [0.17, -0.17], "Hf2": [0.16, -0.16], "Nb": [0.25, -0.25], "Mn1": [3.03, -3.03], "Mn2": [2.93, -2.93], "Mn3": [2.94, -2.94, 2.87, -2.87], "Mn4": [2.98, -2.98, 2.88, -2.88], "Al": [0.04, -0.04]}, "with_spin_orbit": {"sizes_of_spin_moments_μB": {"Hf": 0.16, "Nb": 0.25, "Mn": {"from": 2.87, "to": 3.03}}}, "without_it_on_the_same_k_points": {"sizes_of_spin_moments_μB": {"Hf": 0.16, "Nb": 0.26, "Mn": {"from": 2.88, "to": 3.03}}}, "list_of_orders": [{"order": "the ground state's order (spins opposed in 2/3 of the Mn4–Mn4 pairs at 2.45 Å, all of the Mn2–Mn3 pairs at 2.50 Å, all of the Mn1–Mn3 pairs at 2.53 Å and 2/3 of the Mn3–Nb pairs at 2.91 Å)", "energy_meV_per_magnetic_atom": -293}, {"order": "spins opposed in 2/3 of the Mn4–Mn4 pairs at 2.45 Å, all of the Mn2–Mn3 pairs at 2.50 Å, none of the Mn1–Mn3 pairs at 2.53 Å and 2/3 of the Mn3–Nb pairs at 2.91 Å", "energy_meV_per_magnetic_atom": -260}, {"order": "spins opposed in 2/3 of the Mn4–Mn4 pairs at 2.45 Å, none of the Mn2–Mn3 pairs at 2.50 Å and all of the Mn1–Mn3 pairs at 2.53 Å (0.1 μB on Nb)", "energy_meV_per_magnetic_atom": -246}, {"order": "Mn opposed to Nb (spins opposed in none of the Mn4–Mn4 pairs at 2.45 Å, none of the Mn2–Mn3 pairs at 2.50 Å, none of the Mn1–Mn3 pairs at 2.53 Å and all of the Mn3–Nb pairs at 2.91 Å) (1.3 μB on Nb)", "energy_meV_per_magnetic_atom": 0}]}, "structure": {"cell": {"a": 5.06, "c": 8.081}, "sites": [["Hf", "1a", 0, 0, 0], ["Hf", "1b", "1/3", "2/3", 0.4928], ["Nb", "1a", 0, 0, 0.638], ["Mn", "1c", "2/3", "1/3", 0.0674], ["Mn", "1c", "2/3", "1/3", 0.5684], ["Mn", "3d", 0.4953, 0.5047, 0.8158], ["Mn", "3d", 0.8385, 0.1615, 0.3157], ["Al", "1b", "1/3", "2/3", 0.1261]], "relaxed_in": "r²SCAN", "starting_structure": "a calculated one, made by putting other elements into a structure from the Materials Project or the Crystallography Open Database and relaxing it with the learned potential PET-OMat"}, "ground_state": {"method": "r²SCAN", "program": "dft", "energy_above_hull_meV_per_atom": 35}, "notes_on_the_results": {"notes": ["By their coarse meshes of k-points, the list's energies can be several meV off.", "Spins are opposed in 2/3 of the Mn4–Mn4 pairs at 2.45 Å and in 2/3 of the Mn3–Mn3 pairs at 2.46 Å.", "This is the lowest state found from 71 collinear starts. The list's distances and energies, per Mn, are from rougher runs with fewer k-points, on one structure close to the final one. With the two compared states relaxed and with the full k-points, this state lies 225 meV per Mn below parallel spins. The list leaves out further states, from −227 up.", "In its magnetic order, a distortion strains the crystal by up to 1.4% and shifts atoms by up to 0.07 Å, which is averaged out in the structure that is given.", "In the relaxed state with parallel spins, an ion's moment is under half of its size here, so that difference isn't a coupling of the spins."]}}